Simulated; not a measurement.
{"formula": "La2AuIn3", "space_group": "Pmm2", "property": "relaxed structure and formation energy", "method": {"name": "r²SCAN", "program": "our DFT code", "known_error": "On alloys and other crystals with few anions or none in our tests, it missed measured formation enthalpies by 0.05 eV per atom and volumes by 1.5% on average. Its competing phases and elements may have used any of our builds. Put on one zero, their energies agreed within 0.13 meV per atom in nine of ten, but about one magnetic run in fifty ended in another state."}, "notes": ["A learned potential took the relaxation's first steps, and DFT finished it. No distortion of lower symmetry was looked for, except any that an order of spins or orbitals brings, so the crystal may be unstable against one.", "The values with spin–orbit coupling rest on a further run, with no atom moved and the spins started along c. All the others leave it out. In our tests on six compounds, our DFT code and VASP differed by 0.01 eV per atom on average in the coupling's effect on the formation energy.", "The hull is built from a list of measured and predicted phases of these elements, in the same method. Most of those were relaxed by a learned potential and then loosely by DFT, which in a few left the potential's cell as it was.", "In our tests the cohesive energies of 22 transition metals missed by 0.4 eV per atom on average, and a compound carries its elements' errors in proportion.", "The states at the Fermi level are averaged over about 0.1 eV.", "A label such as La1 counts that element's sites, in the structure's order.", "The formation energy is relative to double hcp La, fcc Au and tetragonal In.", "Our list of phases has no other structure of this formula, so none was compared."], "caution": "Some of these results are doubtful; see the notes after them.", "structure": {"cell": {"a": 3.932, "b": 4.902, "c": 8.506}, "sites": [["La", "1a", 0, 0, 0], ["La", "1b", 0, 0.5, 0.4787], ["Au", "1c", 0.5, 0, 0.3192], ["In", "1c", 0.5, 0, 0.6472], ["In", "1d", 0.5, 0.5, 0.1603], ["In", "1d", 0.5, 0.5, 0.8218]], "relaxed_in": "r²SCAN", "before_relaxation": {"source": "a calculated one from the Alexandria database", "space_group": "Pmm2", "cell": {"a": 3.856, "b": 4.95, "c": 8.61}, "sites": [["La", "1a", 0, 0, 0], ["La", "1b", 0, 0.5, 0.4776], ["Au", "1c", 0.5, 0, 0.3191], ["In", "1c", 0.5, 0, 0.6473], ["In", "1d", 0.5, 0.5, 0.1591], ["In", "1d", 0.5, 0.5, 0.8214]]}}, "values": {"formation_energy_eV_per_atom": -0.743, "energy_above_hull_meV_per_atom": 25, "cohesive_energy_eV_per_atom": 3.82, "band_gap_eV": 0.0, "states_at_fermi_level_per_eV_per_atom": 0.63, "unenhanced_sommerfeld_coefficient_mJ_per_K2_per_mol_of_atoms": 1.49, "density_g_per_cm3": 8.3, "volume_Å3_per_atom": 27.32, "magnetic_order": "ferromagnetic", "kind_of_order_is_decided_in_this_method": false, "net_moment_μB_per_formula_unit": 0.41, "formation_energy_with_spin_orbit_eV_per_atom": -0.754, "band_gap_with_spin_orbit_eV": 0.0, "states_at_fermi_level_with_spin_orbit_per_eV_per_atom": 0.63, "dimensions_of_bonding": 3, "is_polar": true, "nearest_neighbours_Å": {"Au–In": 2.79, "In–In": 2.87, "La–Au": 3.35, "La–In": 3.35}, "neighbours": {"La1": "2 Au at 3.35 Å, 10 In (4 at 3.43, 4 at 3.49 and 2 at 3.59 Å) and 2 La at 3.93 Å", "La2": "8 In (2 at 3.35, 4 at 3.45 and 2 at 3.52 Å), 4 Au at 3.42 Å and 2 La at 3.93 Å", "Au": "3 In (1 at 2.79 and 2 at 2.80 Å) and 6 La (2 at 3.35 and 4 at 3.42 Å)", "In1": "1 Au at 2.79 Å, 2 In at 2.87 Å and 6 La (4 at 3.45 and 2 at 3.59 Å)", "In2": "2 Au at 2.80 Å, 1 In at 2.88 Å and 6 La (2 at 3.35 and 4 at 3.43 Å)", "In3": "3 In (2 at 2.87 and 1 at 2.88 Å) and 6 La (4 at 3.49 and 2 at 3.52 Å)"}, "shortest_distances_of_other_pairs_Å": {"Au–Au": 3.93}, "lowest_mixture_of_other_formulas": [{"formula": "LaIn2", "space_group": "Imma", "share_of_atoms": 0.5, "formation_energy_eV_per_atom": -0.67, "structure_is_from": "the Materials Project"}, {"formula": "LaAuIn", "space_group": "P-62m", "share_of_atoms": 0.5, "formation_energy_eV_per_atom": -0.866, "structure_is_from": "the Materials Project"}], "energy_above_that_mixture_meV_per_atom": 25}, "notes_on_the_results": {"notes": ["The relaxed crystal is itself among the listed phases, one from Alexandria.", "The magnetic order is undecided, since a rougher run with opposed spins, which are slight within the atomic spheres, ended near or below parallel spins and wasn't followed up. DFT often gives a metal weak moments that the real one lacks, so this one's may not be real."]}, "run_times": {"relaxation_and_ground_state": ["The learned potential PET-MAD, first guess at the structure, which DFT may not use (6 atoms): 10 s on 4 vCPUs (AMD EPYC).", "Our DFT code, r²SCAN single point, 10 runs: from 11 s (6 atoms, 180 k-points, light settings) to 78 s (12 atoms, 90 k-points, spin-polarised, light settings) on 4 vCPUs (AMD EPYC), summing to 6.1 min.", "Our DFT code, r²SCAN single point, 2 runs (12 atoms, 108 k-points, spin-polarised, light settings): 24 to 39 s each on 16 vCPUs (AMD EPYC).", "Our DFT code, r²SCAN relaxation (6 atoms, 252 k-points, spin-polarised, 6 steps): 30 s on 16 vCPUs (AMD EPYC).", "Our DFT code, r²SCAN single point with band energies (6 atoms, 504 k-points, bands at 244 k-points, spin-polarised): 38 s on 16 vCPUs (AMD EPYC).", "Our DFT code, r²SCAN single point with density of states (6 atoms, 120 k-points, 960-point k-mesh for the density of states, spin-polarised): 20 s on 16 vCPUs (AMD EPYC).", "Our DFT code, r²SCAN+SOC single point with density of states (6 atoms, 120 k-points, 960-point k-mesh for the density of states): 56 s on 16 vCPUs (AMD EPYC).", "Together these used 80 vCPU-minutes."]}}